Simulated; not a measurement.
{"material": "monolayer phosphorene on Ta(100)", "family": "contacts to monolayer semiconductors", "design": {"channel": "phosphorene", "contact": "Ta", "face": "(100)"}, "system": "monolayer phosphorene on Ta(100)", "channel": "phosphorene", "contact": "Ta", "contact_structure": "bcc", "contact_face": "(100)", "method": "One unstrained sheet on a slab of the contact, relaxed in r²SCAN+rVV10 by our DFT code, with 0.1 eV of Gaussian smearing, from a structure that the learned potential PET-MAD had chosen and relaxed. The free sheet's HSE06 band edges, with spin–orbit shifts from r²SCAN in VASP, are placed by the electrostatic potential at the sheet's innermost atoms. The values are the cells' weighted mean.", "check_against_measurements": {"summary": "Against published spectra of 18 monolayers on clean conductors (such as those of Bruix et al.), hole barriers were 0.20 eV off (root mean square, and 0.64 at worst), and the change from one channel to another 0.13 eV off, while three monolayer transistors' electron barriers (Xing et al. and Liu et al.) were 0.16 to 0.63 eV under the calculated ones. The change from one contact to another is much less sure: in those spectra it was 0.23 eV off, no better than predicting no change (0.20), and in devices, mostly of thicker flakes that were calculated as one sheet, it was 0.34 eV off against 0.42, a gain that rests on one laboratory's series, with only 5 of 14 large calculated changes measured at half their size or more. One more measured contact gave no result, as its relaxation didn't settle. A later comparison, with one spectrum each of MoSSe, WSSe, PtTe₂, phosphorene, arsenene and PbI₂ (such as that of Sakano et al.), was worse: their hole barriers were 0.38 eV off (0.73 for phosphorene), and a change of channel 0.41 eV, against 0.73 for predicting none. Beyond those, only the dichalcogenides of Mo and W, PtSe₂, InSe and GaSe were compared. The other properties, the metallic compounds and most of the other contacts weren't.", "properties": {"electron barrier": {"bar": "missed, with an error of 0.23 eV in a change of contact in spectra, against 0.20 for predicting no change, though it met the bar in devices and, over all the spectra, for a change of channel", "least_change_taken_as_resolved": "0.45 eV"}, "hole barrier": {"bar": "missed, with an error of 0.23 eV in a change of contact in spectra, against 0.20 for predicting no change, though it met the bar in devices and, over all the spectra, for a change of channel", "least_change_taken_as_resolved": "0.45 eV"}}, "failed": {"a barrier's change between two contacts, against spectra": "an error in a change of 0.23 eV, against a bar of 0.40 and 0.20 for predicting no change, though it beat that against devices"}}, "limits": "This is an ideal, clean and static contact to an undoped sheet, unlike a metal that is evaporated straight onto one. The free sheet's edges are moved rigidly, which leaves out the contact's screening of the gap and the mixing of their states. Barriers read from transistors can be far lower. Only pure Fe, Co and Ni have spin, and no charge density wave is looked for, though a contact's free top layer can relax into one. The sheet can shift one thin slab's work function by up to about 0.3 eV.", "caution": "Some of these results are doubtful; see the notes after them.", "definitions": "The electron barrier is the sheet's conduction edge less the Fermi level, and the hole barrier the Fermi level less its valence edge. The spacing is between the two facing planes of atoms. The work of separation parts the two without letting either relax.", "free_sheet": {"structure": "black phosphorus", "lattice_A": [3.287, 4.587], "ionisation_energy_eV": 5.432, "electron_affinity_eV": 3.915}, "values": {"electron_barrier_eV": 0.786, "hole_barrier_eV": 0.731, "work_function_of_slab_underside_eV": 3.95, "vacuum_level_change_on_adding_sheet_eV": 0.582, "rigid_work_of_separation_J_per_m2": 5.546, "spacing_between_outer_planes_A": 1.805}, "cells": [{"contact_thickness": "5 planes", "contact_strains": [-0.0028, -0.006], "area_A2": 75.37, "weight": 0.5, "values": {"electron_barrier_eV": 0.789, "hole_barrier_eV": 0.728, "work_function_of_slab_underside_eV": 3.937, "vacuum_level_change_on_adding_sheet_eV": 0.6, "rigid_work_of_separation_J_per_m2": 5.529, "spacing_between_outer_planes_A": 1.806}, "largest_force_eV_per_A": 0.025, "structure_from_learned_potential": {"cell_A": [[3.287, 0.0, 0.0], [0.0, 22.933, 0.0], [0.0, 0.0, 24.915]], "symbols": ["P", "P", "P", "P", "P", "P", "P", "P", "P", "P", "P", "P", "P", "P", "P", "P", "P", "P", "P", "P", "Ta", "Ta", "Ta", "Ta", "Ta", "Ta", "Ta", "Ta", "Ta", "Ta", "Ta", "Ta", "Ta", "Ta", "Ta", "Ta", "Ta", "Ta", "Ta", "Ta", "Ta", "Ta", "Ta", "Ta", "Ta", "Ta", "Ta", "Ta", "Ta", "Ta", "Ta", "Ta", "Ta", "Ta", "Ta"], "positions_A": [[1.648, 22.482, 17.81], [3.29, 23.924, 17.915], [3.287, 24.479, 15.655], [1.648, 26.038, 15.626], [1.658, 26.674, 17.801], [3.302, 28.152, 17.601], [3.294, 28.2, 15.413], [1.646, 31.232, 14.467], [1.647, 31.168, 16.791], [3.29, 32.439, 17.46], [3.285, 33.91, 15.596], [1.641, 35.416, 15.633], [1.648, 36.11, 17.771], [3.292, 37.6, 17.605], [3.284, 37.839, 15.442], [1.647, 40.957, 14.462], [1.642, 40.802, 16.768], [3.286, 42.075, 17.455], [3.286, 43.475, 15.584], [1.642, 44.962, 15.594], [0.002, 19.571, 13.334], [0.003, 16.362, 13.534], [0.002, 13.151, 13.7], [0.001, 9.863, 13.385], [0.002, 6.65, 13.482], [0.004, 3.415, 13.711], [0.002, 0.017, 13.7], [1.644, 17.962, 11.729], [1.644, 14.706, 11.857], [1.643, 11.531, 11.827], [1.644, 8.206, 11.729], [1.644, 4.91, 11.843], [1.644, 1.64, 11.936], [1.644, 21.344, 11.844], [3.287, 16.381, 10.142], [3.287, 13.104, 10.142], [3.287, 9.828, 10.142], [3.287, 6.552, 10.142], [3.287, 3.276, 10.142], [3.287, 0.0, 10.142], [3.287, 19.657, 10.142], [1.643, 14.742, 8.455], [1.643, 11.466, 8.455], [1.643, 8.19, 8.455], [1.643, 4.914, 8.455], [1.643, 1.638, 8.455], [1.643, 21.295, 8.455], [1.643, 18.018, 8.455], [3.287, 13.104, 7.0], [3.287, 9.828, 7.0], [3.287, 6.552, 7.0], [3.287, 3.276, 7.0], [3.287, 0.0, 7.0], [3.287, 19.657, 7.0], [3.287, 16.381, 7.0]]}, "structure_after_dft": {"cell_A": [[3.287, 0.0, 0.0], [0.0, 22.933, 0.0], [0.0, 0.0, 24.915]], "symbols": ["P", "P", "P", "P", "P", "P", "P", "P", "P", "P", "P", "P", "P", "P", "P", "P", "P", "P", "P", "P", "Ta", "Ta", "Ta", "Ta", "Ta", "Ta", "Ta", "Ta", "Ta", "Ta", "Ta", "Ta", "Ta", "Ta", "Ta", "Ta", "Ta", "Ta", "Ta", "Ta", "Ta", "Ta", "Ta", "Ta", "Ta", "Ta", "Ta", "Ta", "Ta", "Ta", "Ta", "Ta", "Ta", "Ta", "Ta"], "positions_A": [[1.644, 22.516, 17.746], [3.287, 23.98, 17.856], [3.287, 24.399, 15.612], [1.644, 25.957, 15.61], [1.644, 26.693, 17.761], [3.287, 28.166, 17.518], [3.292, 28.245, 15.338], [1.642, 31.215, 14.505], [1.643, 31.15, 16.842], [3.286, 32.465, 17.47], [3.286, 33.866, 15.599], [1.643, 35.388, 15.643], [1.643, 36.182, 17.741], [3.286, 37.666, 17.508], [3.286, 37.852, 15.316], [1.644, 40.942, 14.503], [1.644, 40.685, 16.809], [3.287, 41.963, 17.499], [3.287, 43.463, 15.692], [1.644, 44.969, 15.542], [0.0, 19.597, 13.402], [0.0, 16.379, 13.428], [-0.0, 13.065, 13.69], [-0.001, 9.859, 13.389], [-0.001, 6.65, 13.416], [-0.0, 3.357, 13.725], [0.0, -0.005, 13.657], [1.643, 18.0, 11.72], [1.643, 14.699, 11.857], [1.643, 11.503, 11.836], [1.643, 8.219, 11.717], [1.643, 4.904, 11.843], [1.644, 1.617, 11.925], [1.644, 21.316, 11.864], [3.287, 16.381, 10.151], [3.287, 13.104, 10.151], [3.287, 9.828, 10.151], [3.287, 6.552, 10.151], [3.287, 3.276, 10.151], [3.287, 0.0, 10.151], [3.287, 19.657, 10.151], [1.643, 14.742, 8.484], [1.643, 11.466, 8.484], [1.643, 8.19, 8.484], [1.643, 4.914, 8.484], [1.643, 1.638, 8.484], [1.643, 21.295, 8.484], [1.643, 18.018, 8.484], [3.287, 13.104, 7.036], [3.287, 9.828, 7.036], [3.287, 6.552, 7.036], [3.287, 3.276, 7.036], [3.287, 0.0, 7.036], [3.287, 19.657, 7.036], [3.287, 16.381, 7.036]]}}, {"contact_thickness": "6 planes", "contact_strains": [-0.0028, -0.006], "area_A2": 75.37, "weight": 0.5, "values": {"electron_barrier_eV": 0.783, "hole_barrier_eV": 0.734, "work_function_of_slab_underside_eV": 3.963, "vacuum_level_change_on_adding_sheet_eV": 0.564, "rigid_work_of_separation_J_per_m2": 5.563, "spacing_between_outer_planes_A": 1.804}, "largest_force_eV_per_A": 0.028, "structure_from_learned_potential": {"cell_A": [[3.287, 0.0, 0.0], [0.0, 22.933, 0.0], [0.0, 0.0, 26.559]], "symbols": ["P", "P", "P", "P", "P", "P", "P", "P", "P", "P", "P", "P", "P", "P", "P", "P", "P", "P", "P", "P", "Ta", "Ta", "Ta", "Ta", "Ta", "Ta", "Ta", "Ta", "Ta", "Ta", "Ta", "Ta", "Ta", "Ta", "Ta", "Ta", "Ta", "Ta", "Ta", "Ta", "Ta", "Ta", "Ta", "Ta", "Ta", "Ta", "Ta", "Ta", "Ta", "Ta", "Ta", "Ta", "Ta", "Ta", "Ta", "Ta", "Ta", "Ta", "Ta", "Ta", "Ta", "Ta"], "positions_A": [[1.655, 7.016, 19.454], [3.299, 8.493, 19.255], [3.284, 8.54, 17.066], [1.644, 11.576, 16.129], [1.645, 11.519, 18.458], [3.288, 12.79, 19.124], [3.284, 14.262, 17.254], [1.641, 15.766, 17.29], [1.645, 16.458, 19.429], [3.29, 17.948, 19.26], [3.28, 18.182, 17.096], [1.644, 21.297, 16.121], [1.642, 21.15, 18.43], [3.286, 22.421, 19.117], [3.284, 23.822, 17.242], [1.641, 25.307, 17.25], [1.645, 25.769, 19.465], [3.288, 27.211, 19.559], [3.283, 27.757, 17.297], [1.645, 29.318, 17.276], [0.0, 19.639, 15.197], [-0.0, 16.424, 15.362], [-0.0, 13.138, 15.052], [-0.0, 9.932, 15.15], [0.002, 6.687, 15.369], [0.0, 3.282, 15.363], [-0.0, -0.09, 15.0], [1.643, 17.986, 13.502], [1.643, 14.802, 13.472], [1.643, 11.482, 13.378], [1.643, 8.193, 13.488], [1.644, 4.914, 13.58], [1.643, 1.682, 13.488], [1.643, 21.239, 13.376], [3.287, 16.381, 11.849], [3.287, 13.104, 11.849], [3.287, 9.828, 11.849], [3.287, 6.552, 11.849], [3.287, 3.276, 11.849], [3.287, 0.0, 11.849], [3.287, 19.657, 11.849], [1.643, 14.742, 10.129], [1.643, 11.466, 10.129], [1.643, 8.19, 10.129], [1.643, 4.914, 10.129], [1.643, 1.638, 10.129], [1.643, 21.295, 10.129], [1.643, 18.018, 10.129], [3.287, 13.104, 8.454], [3.287, 9.828, 8.454], [3.287, 6.552, 8.454], [3.287, 3.276, 8.454], [3.287, 0.0, 8.454], [3.287, 19.657, 8.454], [3.287, 16.381, 8.454], [1.643, 11.466, 7.0], [1.643, 8.19, 7.0], [1.643, 4.914, 7.0], [1.643, 1.638, 7.0], [1.643, 21.295, 7.0], [1.643, 18.018, 7.0], [1.643, 14.742, 7.0]]}, "structure_after_dft": {"cell_A": [[3.287, 0.0, 0.0], [0.0, 22.933, 0.0], [0.0, 0.0, 26.559]], "symbols": ["P", "P", "P", "P", "P", "P", "P", "P", "P", "P", "P", "P", "P", "P", "P", "P", "P", "P", "P", "P", "Ta", "Ta", "Ta", "Ta", "Ta", "Ta", "Ta", "Ta", "Ta", "Ta", "Ta", "Ta", "Ta", "Ta", "Ta", "Ta", "Ta", "Ta", "Ta", "Ta", "Ta", "Ta", "Ta", "Ta", "Ta", "Ta", "Ta", "Ta", "Ta", "Ta", "Ta", "Ta", "Ta", "Ta", "Ta", "Ta", "Ta", "Ta", "Ta", "Ta", "Ta", "Ta"], "positions_A": [[1.643, 7.036, 19.392], [3.286, 8.508, 19.144], [3.28, 8.563, 16.965], [1.644, 11.559, 16.176], [1.644, 11.504, 18.514], [3.287, 12.818, 19.138], [3.287, 14.225, 17.265], [1.644, 15.733, 17.282], [1.644, 16.537, 19.374], [3.287, 18.022, 19.139], [3.288, 18.179, 16.947], [1.642, 21.266, 16.173], [1.642, 21.053, 18.493], [3.286, 22.328, 19.177], [3.286, 23.806, 17.331], [1.643, 25.29, 17.202], [1.643, 25.793, 19.4], [3.286, 27.257, 19.493], [3.285, 27.673, 17.246], [1.643, 29.212, 17.244], [-0.001, 19.665, 15.092], [-0.0, 16.335, 15.319], [0.0, 13.123, 15.058], [0.001, 9.946, 15.081], [0.0, 6.626, 15.352], [-0.0, 3.244, 15.299], [-0.001, -0.089, 15.056], [1.643, 17.974, 13.496], [1.643, 14.765, 13.474], [1.644, 11.494, 13.356], [1.643, 8.184, 13.488], [1.643, 4.889, 13.561], [1.643, 1.654, 13.509], [1.643, 21.283, 13.358], [3.287, 16.381, 11.862], [3.287, 13.104, 11.862], [3.287, 9.828, 11.862], [3.287, 6.552, 11.862], [3.287, 3.276, 11.862], [3.287, 0.0, 11.862], [3.287, 19.657, 11.862], [1.643, 14.742, 10.145], [1.643, 11.466, 10.145], [1.643, 8.19, 10.145], [1.643, 4.914, 10.145], [1.643, 1.638, 10.145], [1.643, 21.295, 10.145], [1.643, 18.018, 10.145], [3.287, 13.104, 8.494], [3.287, 9.828, 8.494], [3.287, 6.552, 8.494], [3.287, 3.276, 8.494], [3.287, 0.0, 8.494], [3.287, 19.657, 8.494], [3.287, 16.381, 8.494], [1.643, 11.466, 7.044], [1.643, 8.19, 7.044], [1.643, 4.914, 7.044], [1.643, 1.638, 7.044], [1.643, 21.295, 7.044], [1.643, 18.018, 7.044], [1.643, 14.742, 7.044]]}}], "notes_on_the_results": {"notes": ["in the first cell, the atoms of the sheet's lowest plane lie from 0.97 to 2.16 Å over the contact's top plane, and the barriers are means over places that differ by up to 0.61 eV", "in the second cell, the atoms of the sheet's lowest plane lie from 0.99 to 2.15 Å over the contact's top plane, and the barriers are means over places that differ by up to 0.66 eV", "a bond in the sheet has changed by over 10%, so the barriers only say where the free sheet's edges would lie"]}, "run_times": ["starting structure from the learned potential PET-MAD, 2 runs (55 to 62 atoms): 46 to 99 s each on 16 vCPUs (AMD EPYC, Intel Xeon).", "r²SCAN+rVV10 relaxation in our DFT code, 2 runs (55 to 62 atoms): 580 to 861 s each on 16 vCPUs (AMD EPYC).", "r²SCAN+rVV10 single point in our DFT code, 2 runs (55 to 62 atoms): 90 to 120 s each on 16 vCPUs (AMD EPYC).", "r²SCAN+rVV10 single points on the whole and its two parts in our DFT code, 2 runs (55 to 62 atoms): 209 to 390 s each on 16 vCPUs (AMD EPYC)."]}